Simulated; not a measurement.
{"formula": "NiSc2SnO6", "space_group": "R3", "property": "magnetic ground state among collinear orders", "method": {"name": "r²SCAN+U (U = 2.4 eV on Ni)", "program": "dft", "known_error": "On oxides and halides with a U in our tests, it told rightly whether a magnet has a net moment or is an antiferromagnet in 158 of 184, missed measured ordered moments by 0.3 μB on average, and gave an order to 10 of 11 that really have none. Its competing phases and elements may have used one too. Put on one zero, their energies agreed within 0.13 meV per atom in nine of ten, but about one magnetic run in fifty ended in another state."}, "notes": ["The moments are spins alone, and a site's is that within a sphere whose radius is about 0.4 of its atom's shortest bond.", "A label such as O1 counts that element's sites, in the structure's order.", "The values with spin–orbit coupling rest on a further run, with no atom moved and the spins started along c. All the others leave it out.", "In our tests on oxides of divalent Mn or Ni, the gap in r²SCAN with a U was mostly too narrow, by up to 1.8 eV."], "caution": "Some of these results are doubtful; see the notes after them.", "values": {"magnetic_order": "antiferromagnetic", "kind_of_order_is_decided_in_this_method": true, "net_moment_μB_per_formula_unit": 0.0, "site_moments_μB": {"Ni": [1.71, -1.71], "O1": [0.03, -0.03], "O2": [0.03, -0.03]}, "with_spin_orbit": {"sizes_of_spin_moments_μB": {"Ni": 1.71}}, "without_it_on_the_same_k_points": {"sizes_of_spin_moments_μB": {"Ni": 1.71}}, "list_of_orders": [{"order": "the ground state's order (spins opposed in none of the Ni–Ni pairs at 5.28 Å and all at 5.63 Å)", "energy_meV_per_magnetic_atom": -1.6}, {"order": "spins opposed in 2/3 of the Ni–Ni pairs at 5.28 Å and 2/3 at 5.63 Å", "energy_meV_per_magnetic_atom": -0.9}, {"order": "spins opposed in 2/3 of the Ni–Ni pairs at 5.28 Å and 1/3 at 5.63 Å", "energy_meV_per_magnetic_atom": -0.3}, {"order": "parallel spins", "energy_meV_per_magnetic_atom": 0}]}, "structure": {"cell": {"a": 5.283, "c": 14.205}, "sites": [["Ni", "3a", 0, 0, 0], ["Sc", "3a", 0, 0, 0.2093], ["Sc", "3a", 0, 0, 0.7071], ["Sn", "3a", 0, 0, 0.4995], ["O", "9b", 0.0036, 0.7041, 0.6002], ["O", "9b", 0.0086, 0.3076, 0.1015]], "relaxed_in": "r²SCAN+U (U = 2.4 eV on Ni)", "starting_structure": "a calculated one from the Alexandria database"}, "ground_state": {"method": "r²SCAN+U", "program": "dft", "energy_above_hull_meV_per_atom": 59}, "notes_on_the_results": {"notes": ["By their coarse meshes of k-points, the list's energies can be several meV off.", "Spins are parallel out to 5.28 Å, and opposed in all of the Ni–Ni pairs at 5.63 Å and in all at 7.72 Å. The spins form alternating (001) layers, 4.7 Å apart.", "This is the lowest state found from five collinear starts. The list's distances and energies, per Ni, are from rougher runs with fewer k-points, on the structure relaxed from parallel spins. With the full k-points, and relaxed only where that promised a gain, this state lies 1.6 meV per Ni below parallel spins. Relaxing this order promised next to no gain, so its structure is the one to which the parallel start relaxed. The list leaves out the state without moments, which lies at +2594."]}}